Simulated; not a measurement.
{"formula": "NpIn7", "space_group": "Fm-3m", "property": "electric field gradients and quadrupole couplings", "method": {"name": "r²SCAN", "program": "dft", "known_error": "In our tests on 74 crystals, none a known magnet or with a U, 83 quadrupole couplings lay typically 10% from the measured ones, but small ones can be far off, and in four salts with nearly degenerate d orbitals Fe's Mössbauer splittings were mostly 1.6 to 3 times too large."}, "notes": ["Spin–orbit coupling is left out, which can move the gradients at and beside Np and In. In our tests it moved some heavy elements' by next to nothing, and Bi's in Bi₂Se₃ by over half.", "The gradients are those of the magnetic state, whose order, uneven filling of the orbitals or slight distortion can give a site a gradient or an asymmetry that the structure's symmetry forbids. An NQR line leaves out the hyperfine field of that order, which would split it.", "The remaining notes are on the crystal's structure and ground state.", "A partly filled 5f shell has several states in r²SCAN, and a calculation can end in one that is up to 0.1 eV per atom above the lowest, with another gap and another ranking of the magnetic orders. In our tests, r²SCAN's volumes for metals with moments on uranium, plutonium or americium ran from 6% too small to 15% too large.", "The ground state's moments on neptunium are the spins alone, without the orbital moments that spin–orbit coupling brings. The real moments on neptunium, and their order, may be quite different, and in many such metals they vanish.", "DFT can miss strong correlation in the 5f bands of neptunium, so the real states at the Fermi level may be quite different.", "r²SCAN can give a metal moments that are too large, or that the real one lacks, and can choose the wrong order."], "caution": "Some of these results are doubtful; see the notes after them.", "values": {"sites": null}, "structure": {"cell": {"a": 9.4}, "sites": [["Np", "4a", 0, 0, 0], ["In", "4b", 0.5, 0.5, 0.5], ["In", "24d", 0, 0.25, 0.25]], "relaxed_in": "r²SCAN", "starting_structure": "a calculated one from the Alexandria database"}, "ground_state": {"method": "r²SCAN", "program": "dft", "energy_above_hull_meV_per_atom": 22, "magnetic_order": "antiferromagnetic", "kind_of_order_is_decided_in_this_method": false}, "notes_on_the_results": {"notes": ["The gradients are for atoms at rest. Vzz is the tensor's principal value of largest size, in 10²¹ V/m², and η its asymmetry. C_Q is the size of eQVzz/h, for ¹¹⁵In, which has spin 9/2 and Q = +772 mb (Stone, IAEA, INDC(NDS)-0833, 2021). A site's number counts its element's sites in the structure's order. None is given as a value, since a gradient at In didn't settle.", "The gradient at In1 didn't settle, since its Vzz of about +0.23 changes by 0.09 on a coarser mesh of k-points.", "At In2, Vzz = −12.2 to −11.8 along ⟨110⟩ (towards a neighbouring Np) and η = 0.11 to 0.19, so ¹¹⁵In has C_Q = 220 to 227 MHz and its highest NQR line at 37.2 MHz.", "By Löwdin's projections, In2's p orbital along the axis of Vzz holds 0.69 electrons, and the two across it 0.55 each on average. These counts move charge from anions to cations, so they compare only between sites with like neighbours, and to about 0.03 electron. In our tests an imbalance of under 0.2 electron followed the gradient poorly.", "Vzz at other sites: Np −0.16. Vzz at Np is unsure, since the f shell may be partly filled, and this calculation can't be relied on for which of its orbitals are filled.", "The structure's symmetry would allow no gradient at In1, but the magnetic order, or a distortion too slight to be shown, breaks that symmetry.", "At another element's site that isn't called unsure, a coarser mesh of k-points may change the gradient by up to a quarter, or by 0.04 × 10²¹ V/m² where it is small.", "The remaining notes are on the crystal's structure and ground state.", "In its magnetic order, a distortion strains the crystal by up to 0.4%, which is averaged out in the structure that is given.", "Its orders lie further apart than couplings of spins could put them, mostly by their fillings of the 5f orbitals, so the order is in doubt."]}, "run_times": {"this_property": ["r²SCAN single point with electric field gradients, 2 runs (16 atoms, spin-polarised): 31 s (256 k-points) and 54 s (500 k-points) on 16 vCPUs (Intel Xeon).", "r²SCAN single point (16 atoms, 256 k-points, spin-polarised): 30 s on 16 vCPUs (Intel Xeon).", "Together these used 31 vCPU-minutes."]}}